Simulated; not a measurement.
{"formula": "ThRhP", "space_group": "P6_3/mmc", "property": "band gap", "method": {"name": "HSE06, without phonons or spin–orbit coupling, but for the values that name the coupling", "program": "dft", "known_error": "In our tests HSE06 closed several narrow gaps, of up to 0.3 eV, and an optical one of 0.75 eV. A zero can also be false where the real crystal has a lower symmetry."}, "values": {"band_gap_eV": 0.0, "band_gap_with_spin_orbit_eV": 0.0}, "structure": {"cell": {"a": 4.184, "c": 7.792}, "sites": [["Th", "2a", 0, 0, 0], ["Rh", "2c", "1/3", "2/3", 0.25], ["P", "2d", "1/3", "2/3", 0.75]], "relaxed_in": "r²SCAN", "starting_structure": "a calculated one from the Alexandria database"}, "ground_state": {"method": "r²SCAN", "program": "dft", "energy_above_hull_meV_per_atom": 0, "band_gap_eV": 0.0, "band_gap_with_spin_orbit_eV": 0.0, "magnetic_order": "none"}, "notes_on_the_results": {"notes": ["When HSE06 is made self-consistent with spin–orbit coupling, there is still no gap."]}, "run_times": {"this_property": ["HSE06 single point with band energies (6 atoms, 196 k-points, bands at 1 k-point): 21 s on 16 vCPUs (Intel Xeon).", "r²SCAN+SOC single point with band energies (6 atoms, 320 k-points, with a search for the band edges over many further k-points): 4 s on 16 vCPUs (AMD EPYC).", "HSE06+SOC single point with band energies (6 atoms, 196 k-points, bands at 1 k-point): 71 s on 16 vCPUs (AMD EPYC).", "Together these used 26 vCPU-minutes."]}}